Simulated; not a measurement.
{"formula": "Zn2Sc2O5", "space_group": "R3m", "property": "lattice thermal conductivity", "of": {"temperature_K": 300}, "method": {"name": "the phonons' Boltzmann equation with three-phonon, four-phonon and isotope scattering, and wave-like tunnelling between branches, on forces from r²SCAN", "program": "The DFT code, phono3py 4.13 and FourPhonon 1.3, with our own scripts for the force constants", "known_error": "In our test of r²SCAN near 300 K on 44 crystals that are bonded in three dimensions, it lay typically 13% above single crystals' measured values and 50% above polycrystals', and one in ten was off by a factor of 2."}, "notes": ["The crystal is taken as perfectly ordered, and any mixing of its elements on one kind of site, as in a solid solution, would usually lower the conductivity, and greatly if their masses differ widely.", "The conductivity is a mean over directions, for the perfect lattice as it is at 0 K, whether or not that survives to this temperature.", "The force constants were fitted to the forces in 158 randomly displaced supercells, with Born charges found by perturbation theory with r²SCAN.", "The strongest bonds set the cubic forces' share, which says little of a loosely held atom.", "The carriers' medians are weighted by the heat that each mode carries, and that of the free path needn't be the product of the other two. These medians follow whichever modes still carry the heat, so more scattering can raise them.", "Branches are counted from the lowest at each wavevector.", "The phonons' mesh has 1,089 wavevectors, and a listed mode's share of the heat is that of all its equivalent wavevectors together. The modes nearest Γ also stand for the longer waves that the mesh misses, so their shares, and those of the lowest frequencies, depend on the mesh.", "Tunnelling between branches is in the conductivity, and is left out of the shares of the heat and of the medians.", "The grains' walls are taken to scatter every phonon. The values by axis within one grain have the bulk crystal's tunnelling.", "An element's sites are numbered in the order in which the structure lists them.", "Wavevectors q are in the reciprocal axes of the conventional cell.", "The remaining notes are on the crystal's structure and ground state.", "The gap in r²SCAN is typically 20 to 30% too narrow, by our tests."], "structure": {"cell": {"a": 3.341, "c": 34.065}, "sites": [["Zn", "3a", 0, 0, 0], ["Zn", "3a", 0, 0, 0.1607], ["Sc", "3a", 0, 0, 0.4138], ["Sc", "3a", 0, 0, 0.5801], ["O", "3a", 0, 0, 0.0808], ["O", "3a", 0, 0, 0.2181], ["O", "3a", 0, 0, 0.3516], ["O", "3a", 0, 0, 0.4765], ["O", "3a", 0, 0, 0.9427]], "relaxed_in": "r²SCAN", "starting_structure": "a calculated one from the Alexandria database"}, "values": {"conductivity_W_per_m_K": 11, "conductivity_by_axis_W_per_m_K": {"a": 12, "b": 12, "c": 8.1}, "isotopically_pure_conductivity_W_per_m_K": 11, "conductivity_in_100_nm_grains_W_per_m_K": 7.2, "conductivity_by_axis_within_one_100_nm_grain_W_per_m_K": {"a": 8.9, "b": 8.9, "c": 3.7}, "frequency_below_which_heat_is_carried_in_100_nm_grains_cm-1": {"50%": 110, "90%": 255}, "percent_of_heat_by_the_lowest_three_branches_in_100_nm_grains": 45, "lattice_thermal_diffusivity_mm2_per_s": 4.0, "isochoric_heat_capacity_MJ_per_m3_K": 2.68, "heat_carriers": {"median_free_path_nm": 32, "median_speed_km_per_s": 3.2, "median_lifetime_ps": 11, "percent_of_heat_capacity_that_carries_half_the_heat": 1.9}, "frequency_below_which_heat_is_carried_cm-1": {"50%": 80, "90%": 229}, "percent_of_heat_by_frequency_cm-1": {"0 to 50": 28, "50 to 100": 32, "100 to 150": 17, "150 to 200": 10, "200 to 250": 7, "250 to 300": 2, "300 to 350": 2, "over 350": 3}, "percent_of_heat_by_branch": {"1": 22, "2": 22, "3": 14, "4": 6, "5": 5, "6": 6, "7 to 27": 25}, "modes_that_carry_the_most_heat": [{"branch": 1, "at": "q = (1/11, 0, 0)", "equivalent_wavevectors": 6, "frequency_cm-1": 30, "speed_km_per_s": 3.2, "lifetime_ps": 60, "percent_of_heat": 2.7}, {"branch": 3, "at": "q = (0, 0, 1/3)", "equivalent_wavevectors": 2, "frequency_cm-1": 24, "speed_km_per_s": 7.5, "lifetime_ps": 130, "percent_of_heat": 2.5}, {"branch": 2, "at": "q = (1/11, 0, 1/3)", "equivalent_wavevectors": 6, "frequency_cm-1": 35, "speed_km_per_s": 3.8, "lifetime_ps": 39, "percent_of_heat": 2.4}, {"branch": 2, "at": "q = (0, 1/11, 1/3)", "equivalent_wavevectors": 6, "frequency_cm-1": 35, "speed_km_per_s": 3.6, "lifetime_ps": 42, "percent_of_heat": 2.3}, {"branch": 3, "at": "q = (1/11, 0, 0)", "equivalent_wavevectors": 6, "frequency_cm-1": 73, "speed_km_per_s": 6.0, "lifetime_ps": 13, "percent_of_heat": 2.2}, {"branch": 3, "at": "q = (1/11, 0, 1/3)", "equivalent_wavevectors": 6, "frequency_cm-1": 75, "speed_km_per_s": 5.9, "lifetime_ps": 14, "percent_of_heat": 2.0}, {"branch": 1, "at": "q = (0, 0, 1/3)", "equivalent_wavevectors": 2, "frequency_cm-1": 10, "speed_km_per_s": 3.2, "lifetime_ps": 550, "percent_of_heat": 1.9}, {"branch": 2, "at": "q = (0, 0, 1/3)", "equivalent_wavevectors": 2, "frequency_cm-1": 10, "speed_km_per_s": 3.2, "lifetime_ps": 550, "percent_of_heat": 1.9}], "heat_capacity_weighted_anharmonic_linewidth_percent_of_frequency": 2.6, "cubic_forces_at_classical_thermal_displacements_percent_of_harmonic": 18, "four_phonon_percent_of_heat_carrying_phonons_scattering": 9, "tunnelling_percent_of_conductivity": 3}, "ground_state": {"method": "r²SCAN", "program": "dft", "energy_above_hull_meV_per_atom": 106, "magnetic_order": "none"}, "notes_on_the_results": {"notes": ["The conductivity would be 10% higher without four-phonon scattering, and 1% lower in the relaxation-time approximation.", "Tunnelling isn't calculated again for the mean values without four-phonon scattering, with one isotope of each element and in grains, but is held at 0.36 W/(m K).", "By the fitted force constants, the lowest optical mode at Γ is 77 cm⁻¹, moving the atoms mostly perpendicular to c, with 59% of its kinetic energy on Sc (49% on Sc2), 27% on O (11% on O2 and 11% on O5) and 14% on Zn (13% on Zn1); and the lowest mode of the waves that double the cell, at q = (0, 0, 3/2), is 41 cm⁻¹, moving the atoms mostly perpendicular to c, with 56% of its kinetic energy on Zn (29% on Zn2 and 26% on Zn1), 24% on Sc (23% on Sc1) and 21% on O.", "A separate calculation of its harmonic spectrum, by frozen waves, found no imaginary mode at its own wavevectors."]}, "run_times": {"this_property": ["Drawing of randomly displaced supercells: 2 s on 4 vCPUs (AMD EPYC).", "r²SCAN single point, 134 runs: from 5 s (27 atoms, 8 k-points) to 65 s (45 atoms, 8 k-points) on 4 vCPUs, summing to 34 min.", "r²SCAN single point, 28 runs (45 atoms, 12 k-points): 5 to 21 s each on 16 vCPUs, summing to 5.0 min.", "r²SCAN DFPT permittivity and Born charges with their ground state (9 atoms, 100 k-points, further k-points of its own for the field's response): 20 s on 4 vCPUs (Intel Xeon 6975P-C).", "phono3py and FourPhonon, phonon Boltzmann transport with three-phonon scattering and randomly sampled four-phonon processes, after a fit of force constants to given forces (9 atoms, 1,089 three-phonon q-points): 4.5 min on 16 vCPUs (AMD EPYC).", "Together these used 4.9 vCPU-hours."]}}